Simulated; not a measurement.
{"formula": "In2VCl2F2", "space_group": "C2/m", "property": "one free layer's structure and bands, and the energy to peel it off the crystal", "method": {"name": "r²SCAN+U+rVV10 (U = 1 eV on V), with HSE06 for the gap that is marked so", "program": "dft", "known_error": "Layers with moments or a Hubbard U are all but untested against measurement, and in our tests of r²SCAN+rVV10 on others its exfoliation energies lay within the wide scatter of measurements for three crystals and 35% under the one measurement for a fourth, the gaps of 11 monolayers were on average a fifth narrower than tunnelling spectra give on a substrate (which itself narrows them), and the ionisation energies of three dichalcogenides were within 0.15 eV of the usual values on a substrate, so that with the narrow gaps their affinities came out 0.4 to 0.6 eV too large, while wide-gap BN's ionisation energy was 1.5 eV too small. Those tests were all without HSE06."}, "notes": ["The gap is called direct or indirect in the zone of the layer's magnetic cell.", "Here k is in the reciprocal vectors of the layer's cell.", "The layer's gap and levels depend on the Hubbard U, and on the program: in our tests on three such layers, two programs' gaps differed by 0.03 to 0.5 eV.", "The layer's values leave out spin–orbit coupling.", "The free layer keeps the order of spins that it has within the crystal, and no other was tried.", "The layer was relaxed with about 14 Å of vacuum between its images, keeping its symmetry, and wasn't tested for distortions or unstable vibrations. Its cell is converged to about 0.3% by its stress, with any steps made between relaxations in fixed cells.", "The space group and the ground state are the bulk crystal's, as are the sizes of the errors in the later notes, though their warnings about the method hold for the layer too.", "The remaining notes are on the crystal's structure and ground state.", "In our tests on five chlorides and bromides, the gap in r²SCAN with a U was up to 1.5 eV too narrow. We have tested no fluoride, whose gap may be several eV too narrow.", "r²SCAN+U+rVV10 can choose the wrong magnetic order, or give one to a crystal that really has none."], "caution": "Some of these results are doubtful; see the notes after them.", "values": {"exfoliation_energy_meV_per_Å2": 16.2, "exfoliation_energy_meV_per_atom": 51, "layer_band_gap_eV": 1.68, "layer_gap_is_direct": null, "layer_least_direct_gap_eV": 1.73, "layer_least_direct_gap_at": "a point near k = (0.25, 0)", "layer_band_gap_hse06_eV": 2.35, "layer_ionisation_energy_eV": 4.84, "layer_electron_affinity_eV": 3.16, "layer_magnetic_order": "antiferromagnetic", "layer_thickness_between_outermost_nuclei_Å": 3.68, "layer_strain_when_freed_percent": {"least": -1.5, "greatest": 0.5}, "layer_spacing_in_the_crystal_Å": 6.73, "shortest_contact_between_layers_Å": 3.72}, "structure": {"free_layer": {"layer_group_in_its_standard_setting": "c2/m11", "cell": {"a": 6.395, "b": 7.1, "gamma": 106.14}, "columns": ["element", "x", "y", "height_Å", "moment_within_its_sphere_μB"], "atoms": [["In", 0.5211, 0.3803, -1.839, 0.0], ["In", 0.5211, 0.8803, -1.839, 0.0], ["In", 0.4789, 0.1197, 1.839, 0.0], ["In", 0.4789, 0.6197, 1.839, 0.0], ["V", 0.0, 0.25, 0.0, -2.21], ["V", 0.0, 0.75, 0.0, 2.21], ["Cl", 0.0425, 0.0107, -1.721, 0.0], ["Cl", 0.0425, 0.5107, -1.721, 0.0], ["Cl", 0.9575, 0.4894, 1.721, 0.0], ["Cl", 0.9575, 0.9893, 1.721, 0.0], ["F", 0.6647, 0.1662, -0.303, -0.01], ["F", 0.6647, 0.6662, -0.303, 0.01], ["F", 0.3353, 0.3338, 0.303, -0.01], ["F", 0.3353, 0.8338, 0.303, 0.01]], "relaxed_in": "r²SCAN+U+rVV10 (U = 1 eV on V)"}, "bulk_crystal": {"cell": {"a": 12.476, "b": 3.534, "c": 8.093, "beta": 123.74}, "sites": [["In", "4i", 0.1664, 0, 0.7277], ["V", "2a", 0, 0, 0], ["Cl", "4i", 0.4228, 0, 0.7413], ["F", "4i", 0.1801, 0, 0.0421]], "relaxed_in": "r²SCAN+U+rVV10 (U = 1 eV on V)", "starting_structure": "a calculated one from the Alexandria database"}}, "ground_state": {"method": "r²SCAN+U+rVV10", "program": "dft", "energy_above_hull_meV_per_atom": 47, "magnetic_order": "antiferromagnetic"}, "notes_on_the_results": {"notes": ["The layer's gap comes out indirect, with its valence top at k = (0.5, −0.5) and its conduction bottom at a point near k = (0.25, 0), but by under 0.1 eV, too little for the method to settle.", "In HSE06, by the DFT code, at the same positions and without spin–orbit coupling, the layer's gap is 2.35 eV. The crystal's gap in HSE06 is 1.93 eV.", "The cell given is the layer's magnetic one, with 2 times the area of its chemical cell.", "The shortest contact between the crystal's layers is In–In, which may be partly a chemical bond, unlike those in the van der Waals crystals of our tests."]}, "run_times": {"this_property": ["r²SCAN+U+rVV10 single point, 8 runs (14 atoms, spin-polarised): from 7 s (16 k-points, cell with vacuum) to 22 s (4×4×4 k-mesh) on 16 vCPUs, summing to 90 s.", "r²SCAN+U+rVV10 relaxation in a fixed cell, 5 runs (14 atoms, 16 k-points, spin-polarised, cell with vacuum): from 12 s (4 steps) to 36 s (5 steps) on 16 vCPUs, summing to 92 s.", "r²SCAN+U+rVV10 single point with band energies, 3 runs (14 atoms, 16 k-points, spin-polarised, cell with vacuum): from 28 s (bands at 61 k-points) to 31 s (bands at 63 k-points) on 16 vCPUs (AMD EPYC), summing to 89 s.", "HSE06 single point with band energies (14 atoms, 12 k-points, bands at 2 k-points, spin-polarised, cell with vacuum): 84 s on 32 vCPUs (Intel Xeon).", "HSE06 single point with band energies (14 atoms, 36 k-points, bands at 6 k-points, spin-polarised): 28 s on 16 vCPUs (AMD EPYC).", "Together these used 2.1 vCPU-hours."]}}